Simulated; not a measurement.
{"formula": "BaMnTeO6", "space_group": "P312", "property": "refractive index and optical absorption", "method": {"name": "r²SCAN+U by independent particles, moved to HSE06's gap, without excitons, local fields, phonons or spin–orbit coupling", "program": "dft", "known_error": "We have no test on magnets, and in our tests on 54 other crystals with direct gaps over 1.2 eV, it missed the refractive index measured below the gap by 3% on average."}, "notes": ["In a magnet one shift for all transitions is crude, and those within an ion's own shell, which colour many such crystals, are missing. If p, d or f levels of Te form a band edge, spin–orbit coupling mixes them, which can brighten a weak or forbidden transition, though not one that parity forbids.", "The onsets share the error of HSE06's gap. In our tests on 44 magnetic insulators of 3d metals, HSE06 missed the measured gap, mostly an edge of absorption, by 0.7 eV on average, and was usually too wide.", "The remaining notes are on the crystal's structure and ground state.", "In our tests on oxides, the gap in r²SCAN with a U missed measured ones by 0.5 eV on average, and was about as often too wide as too narrow.", "r²SCAN+U can choose the wrong magnetic order, or give one to a crystal that really has none."], "caution": "Some of these results are doubtful; see the notes after them.", "values": {"refractive_index_at_long_wavelengths": 1.97, "electronic_permittivity": 3.87, "refractive_index_at_589_nm": 2.03, "refractive_index_at_589_nm_by_polarisation": {"across c": 2.07, "along c": 1.94}, "birefringence_at_long_wavelengths": 0.102, "birefringence_at_589_nm": 0.123, "abbe_number": 22, "onset_of_direct_absorption_at_1_per_μm_eV": 4.22, "onset_above_band_gap_eV": 0.01, "onset_of_direct_absorption_at_10_per_μm_eV": 4.39, "direct_absorption_at_589_nm_per_μm": 0, "efficiency_of_an_ideal_solar_cell_0.5_μm_thick_by_direct_absorption_percent": 0.0}, "structure": {"cell": {"a": 5.115, "c": 5.824}, "sites": [["Ba", "1a", 0, 0, 0], ["Mn", "1d", "1/3", "2/3", 0.5], ["Te", "1f", "2/3", "1/3", 0.5], ["O", "6l", 0.0028, 0.386, 0.6854]], "relaxed_in": "r²SCAN+U (U = 1.7 eV on Mn)", "starting_structure": "a calculated one from the Alexandria database"}, "ground_state": {"method": "r²SCAN+U", "program": "dft", "energy_above_hull_meV_per_atom": 0, "magnetic_order": "antiferromagnetic"}, "notes_on_the_results": {"notes": ["Every transition is moved up by 1.22 eV, which makes the least direct gap 4.22 eV, as in HSE06. That is also its band gap, to within 0.02 eV.", "The transition across r²SCAN+U's least direct gap is weak: its Kane energy 2|p|²/m is 0.17 eV, as a mean over polarisations (0.26 across c and 0.00 along c). The first transition at that point whose mean Kane energy is 1 eV or more lies 2.35 eV higher.", "The polarisations' onsets lie close together: their spread, from where one reaches 1 per μm to where all do, is 0.03 eV.", "Up to 11 eV, the mean ε₂, smoothed, has peaks of 3.5 at 4.7 eV, 4.7 at 6.7 eV, 2.2 at 8.3 eV and 2.3 at 9.0 eV.", "The order of its spins splits polarisations that the given structure makes alike, so the spread of the onsets is unsure, and the birefringence may owe something to that order."]}, "run_times": {"this_property": ["HSE06 single point with band energies (18 atoms, 24 k-points, bands at 5 k-points, spin-polarised): 57 s on 16 vCPUs (AMD EPYC).", "r²SCAN+U single point with independent-particle optics, 2 runs (18 atoms, 224 k-points, spin-polarised): 51 s (1 k-point for the optics, 50 empty bands) and 30 min (76 empty bands) on 16 vCPUs (AMD EPYC).", "Together these used 8.4 vCPU-hours."]}}